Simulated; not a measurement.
{"formula": "Ni21Zn2B6", "space_group": "Fm-3m", "property": "magnetic ground state among collinear orders", "method": {"name": "r²SCAN", "program": "dft", "known_error": "On metals of V to Ni other than oxides and halides in our tests, it told rightly whether a magnet has a net moment or is an antiferromagnet in 82 of 96, made strong magnets' net moments 14% too large on average, and gave moments to 13 of 22 that have no magnetic order. Its competing phases and elements may have used any of our builds. Put on one zero, their energies agreed within 0.13 meV per atom in nine of ten, but about one magnetic run in fifty ended in another state."}, "notes": ["The moments are spins alone, and a site's is that within a sphere whose radius is about 0.4 of its atom's shortest bond.", "A label such as Ni1 counts that element's sites, in the structure's order.", "Plain r²SCAN's moments in the antiferromagnetic metals that we tested were about right where the measured ones are large, but 1 to 2 μB too high where those are about 2 μB or less. Plain r²SCAN also gives moments, small or large, to many metals that have no magnetic order."], "caution": "Some of these results are doubtful; see the notes after them.", "values": {"magnetic_order": "antiferromagnetic", "kind_of_order_is_decided_in_this_method": true, "net_moment_μB_per_formula_unit": 0.0, "site_moments_μB": {"Ni1": [0.61, -0.61], "Ni3": [0.22, -0.22, 0.07, -0.07]}, "list_of_orders": [{"order": "the ground state's order (spins opposed in all of the Ni3–Ni3 pairs at 5.99 Å)", "energy_meV_per_magnetic_atom": -8.9}, {"order": "parallel spins", "energy_meV_per_magnetic_atom": 0}, {"order": "spins opposed in half of the Ni3–Ni3 pairs at 5.45 Å (0.2 to 0.5 μB on only 38% of the Ni)", "energy_meV_per_magnetic_atom": 8.7}, {"order": "no moments", "energy_meV_per_magnetic_atom": 9.1}]}, "structure": {"cell": {"a": 10.369}, "sites": [["Ni", "4a", 0, 0, 0], ["Ni", "32f", 0.383, 0.383, 0.383], ["Ni", "48h", 0, 0.1687, 0.1687], ["Zn", "8c", 0.25, 0.25, 0.25], ["B", "24e", 0.2742, 0, 0]], "relaxed_in": "r²SCAN", "starting_structure": "a calculated one from the Alexandria database"}, "ground_state": {"method": "r²SCAN", "program": "dft", "energy_above_hull_meV_per_atom": 0}, "notes_on_the_results": {"notes": ["By their coarse meshes of k-points, the list's energies can be several meV off.", "Spins are opposed in half of the Ni1–Ni1 pairs at 7.33 Å and in all at 10.37 Å. The spins form alternating (111) layers, 6.0 Å apart.", "This is the lowest state found from four collinear starts. The list's distances and energies, per magnetic atom, are from rougher runs with fewer k-points, on the structure relaxed from parallel spins. With the two compared states relaxed and with the full k-points, this state lies 9.8 meV per magnetic atom below parallel spins. The atoms that count as magnetic here are 5% of the Ni."]}}